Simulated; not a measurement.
{"formula": "FrAmPo2", "space_group": "R-3m", "property": "magnetic ground state among collinear orders", "method": {"name": "r²SCAN+rVV10", "program": "dft", "known_error": "On compounds of Ce, Yb and the actinides in our tests, it told rightly whether a magnet has a net moment or is an antiferromagnet in 29 of 41, and gave moments to 30 of 43 that have no magnetic order."}, "notes": ["The moments are spins alone, and a site's is that within a sphere whose radius is about 0.4 of its atom's shortest bond.", "The values with spin–orbit coupling rest on a further run, with no atom moved and the spins started along c. All the others leave it out.", "Nearly all the compounds of Am, Fr and Po from which the hull is built are copies of like elements' compounds, so a missing competing phase is likelier than usual.", "A partly filled 5f shell has several states in r²SCAN, and a calculation can end in one that is up to 0.1 eV per atom above the lowest, with another gap and another ranking of the magnetic orders. In our tests, r²SCAN's volumes for metals with moments on americium ran from 4 to 15% too large. In our tests against measurement, r²SCAN bound trivalent americium too weakly, by about 0.8 eV for each Am atom, and tetravalent by 0.4. So it can make americium divalent where it really isn't.", "The moments on americium are the spins alone, without the orbital moment. In trivalent americium, the usual kind, the orbital moment cancels the spin, so americium may really have no moment.", "DFT can miss strong correlation in the 5f bands of americium, so the real states at the Fermi level may be quite different.", "r²SCAN+rVV10 can give a metal moments that are too large, or that the real one lacks, and can choose the wrong order."], "caution": "Some of these results are doubtful; see the notes after them.", "structure": {"cell": {"a": 4.748, "c": 27.395}, "sites": [["Fr", "3a", 0, 0, 0], ["Am", "3b", 0, 0, 0.5], ["Po", "6c", 0, 0, 0.2301]], "relaxed_in": "r²SCAN+rVV10", "starting_structure": "a guess, made by putting other elements into another crystal's structure, with its cell estimated from like compounds, by learned potentials and a fit to DFT's volumes"}, "values": {"magnetic_order": "antiferromagnetic", "kind_of_order_is_decided_in_this_method": false, "net_moment_μB_per_formula_unit": 0.0, "site_moments_μB": {"Am": [6.34, -6.34], "Po": [0.18, -0.18]}, "with_spin_orbit": {"sizes_of_spin_moments_μB": {"Am": 6.17, "Po": 0.11}}, "without_it_on_the_same_k_points": {"sizes_of_spin_moments_μB": {"Am": 6.34, "Po": 0.18}}, "list_of_orders": [{"order": "the ground state's order (spins opposed in none of the Am–Am pairs at 4.74 Å and all at 9.56 Å)", "energy_meV_per_magnetic_atom": -0.8}, {"order": "spins opposed in none of the Am–Am pairs at 4.74 Å and half at 9.56 Å", "energy_meV_per_magnetic_atom": -0.2}, {"order": "parallel spins", "energy_meV_per_magnetic_atom": 0}, {"order": "spins opposed in 1/3 of the Am–Am pairs at 4.74 Å and 5/6 at 9.56 Å", "energy_meV_per_magnetic_atom": 37}]}, "ground_state": {"method": "r²SCAN+rVV10", "program": "dft", "energy_above_hull_meV_per_atom": 21}, "notes_on_the_results": {"notes": ["By their coarse meshes of k-points, the list's energies can be several meV off.", "The magnetic order is undecided, since the lowest states are too close to rank with confidence. One of them has a net moment of 6.0 μB per formula unit, and the values are for another. Spins are parallel out to 9.50 Å, and opposed in all of the Am–Am pairs at 9.53 Å and in all at 10.65 Å. The spins form alternating (001) layers, 9.1 Å apart.", "This is the lowest state found from six collinear starts. The list's distances and energies, per Am, are from rougher runs with fewer k-points, on the structure relaxed from parallel spins. With the two compared states relaxed and with the full k-points, this state lies 0.7 meV per Am below parallel spins. The list leaves out further states, from +73 up."]}}